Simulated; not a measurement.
{"reaction": "NbF4(NH2) → NbF4 + NH2", "what": "Loss of NH2 from amidotetrafluoroniobium as a radical, in the gas", "ligands": {"NH2": "amido"}, "about": "Each species is calculated as one uncharged molecule in vacuum, in its lowest form found, whatever its form in a real solid, liquid or vapour. Molecules are chosen to fill series, and some have never been made.", "series": ["Loss of X from NbF4X as a radical, in the gas", "Loss of NH2 from Nb(NH2)Z4 as a radical, in the gas"], "method": {"program": "The DFT code, in Gaussian basis sets, with all electrons and scalar relativity (X2C).", "structures": "Shapes, conformers and spins were searched with the learned potential OrbMol-v2. The lowest few of each spin were then relaxed in PBE0-D3(BJ), which also gave the harmonic vibrations. That used x2c-TZVPPall on C and H, and the energies' basis on other atoms.", "energies": "Single points on those structures, each with a search for lower electronic states, in x2c-TZVPPall (quadruple zeta from K on) with added diffuse functions, and with no counterpoise correction. Open shells are unrestricted, and so is a singlet where that lowers it. Each species has the spin that is lowest in ωB97M-V, which is the main method. ωB97M(2) is a double hybrid. Its second-order term can fail badly for a partly filled d shell, above all in the first row.", "CCSD(T)": "On restricted Hartree–Fock orbitals, in x2c-TZVPPall, plus MP2's change on going to x2c-QZVPPall with added diffuse functions. Hf to Hg instead have cc-pwCVTZ-PP and cc-pwCVQZ-PP, with core potentials. The valence is correlated, with any shells just under it, and the rest is frozen. It isn't extrapolated to a complete basis.", "thermal_terms": "An ideal gas at 1 bar, of rigid rotors with PBE0-D3(BJ)'s unscaled harmonic vibrations. The entropy of modes under about 100 cm⁻¹ is damped by Grimme's formula. Only one conformer counts, so entropies and free energies of floppy molecules are rough. All the methods share these terms, and the spin–orbit shift.", "charges_and_bond_orders": "Intrinsic charges and spin populations come from the DFT code's own form of intrinsic atomic orbitals, and bond orders are Wiberg–Mayer indices in similar orbitals.", "spin_orbit_coupling": "Its shift is that of self-consistent two-component PBE0, in a triple-zeta basis with spin–orbit core potentials on heavy atoms. A light degenerate radical has its first-order lowering instead, and a free F, Cl or Br atom has its hydride's shift plus that lowering (an atom's from the DFT code's built-in PBE atom)."}, "check_against_measurements": "This reaction counts as unchecked, as the check had too few cases like it. On 30 measured transition metals' bond enthalpies (nearly all to F, Cl or methyl, and none of them to Zr or Hf), ωB97M-V is off by a mean of 18 kJ/mol (4.8%), and passes the marks that were set beforehand.", "check_of_the_search": "Of 139 random reactions that were searched again, with 2.5 times the effort and other random starts, 0 of 263 species and 2 of 32 saddles came out over 4 kJ/mol lower. The largest fall in a barrier was 41 kJ/mol (13%). The reaction enthalpies moved by a mean of 0.1 kJ/mol (0.04%). That leaves out 1 whose repeat hadn't ended.", "products_less_reactants": {"enthalpy_at_298_K_kJ_per_mol": {"ωB97M-V": 340.3, "PBE0-D3(BJ)": 336.5, "r²SCAN-D4": 347.0, "ωB97M(2)": 350.3, "CCSD(T)": 346.0}, "agreement": "The 5 values agree on its sign. They span 14 kJ/mol, or 4% of ωB97M-V's.", "its_parts_kJ_per_mol": {"ωB97M-V electronic energy": 354.2, "spin–orbit shift": -0.2, "PBE0-D3(BJ) zero-point energy": -19.3, "heating to 298 K": 5.6}, "PBE0-D3(BJ)_entropy_at_298_K_J_per_mol_K": 168, "ωB97M-V_Gibbs_energy_at_1_bar_kJ_per_mol": {"298 K": 290, "500 K": 256, "700 K": 223}, "D3(BJ)_dispersion's_part_of_PBE0's_value_kJ_per_mol": 5.8}, "the_broken_bond_in_PBE0-D3(BJ)": {"ligand": "NH2", "distances_Å": {"Nb–N": 1.936}, "bond_order": 1.14, "relaxed_force_constant_N_per_m": 405, "ligand's_intrinsic_charge_e": -0.21, "ligand's_Bader_charge_e": -0.41, "electronic_energy_to_part_the_unrelaxed_fragments_kJ_per_mol": 405, "their_relaxation_afterwards_kJ_per_mol": {"the rest": -48, "the ligand": -7}}, "ceilings_on_the_rate": {"method": "A rough ceiling, as no path was searched: the equilibrium constant, times the rate at which the two products would rejoin if every collision of hard spheres 5 Å across did so, and at most kT/h. A barrier to rejoining, a change of spin or the need to line up makes the real rate lower, perhaps by powers of ten. It's the forward rate alone, in the high-pressure limit, so a small molecule at a reactor's pressure can be far slower, and a surface far faster. The rates aren't checked against measurements, and an error of 10 kJ/mol changes one 8-fold at 300 °C. The methods share their entropies, whose error can be tenfold too, and isn't in the spread.", "200 °C": {"log10_of_the_rate_per_s": {"ωB97M-V": -18.8, "PBE0-D3(BJ)": -18.3, "r²SCAN-D4": -19.5, "ωB97M(2)": -19.9, "CCSD(T)": -19.4}, "spread_across_methods_in_powers_of_ten": 1.5, "in_ωB97M-V": {"set_by": "the products' parting", "ΔH_kJ_per_mol": 339, "log10_of_the_prefactor_of_exp(−ΔH/RT)_per_s": 18.7}}, "300 °C": {"log10_of_the_rate_per_s": {"ωB97M-V": -12.3, "PBE0-D3(BJ)": -11.9, "r²SCAN-D4": -12.9, "ωB97M(2)": -13.2, "CCSD(T)": -12.8}, "spread_across_methods_in_powers_of_ten": 1.3, "in_ωB97M-V": {"set_by": "the products' parting", "ΔH_kJ_per_mol": 339, "log10_of_the_prefactor_of_exp(−ΔH/RT)_per_s": 18.6}}, "400 °C": {"log10_of_the_rate_per_s": {"ωB97M-V": -7.7, "PBE0-D3(BJ)": -7.4, "r²SCAN-D4": -8.2, "ωB97M(2)": -8.5, "CCSD(T)": -8.1}, "spread_across_methods_in_powers_of_ten": 1.1, "in_ωB97M-V": {"set_by": "the products' parting", "ΔH_kJ_per_mol": 337, "log10_of_the_prefactor_of_exp(−ΔH/RT)_per_s": 18.5}}}, "species": [{"species": "NbF4(NH2)", "name": "amidotetrafluoroniobium", "formula": "H2F4NNb", "spin": "singlet", "starts_relaxed": {"by the learned potential": 24, "by DFT, until clearly higher": 3}, "in_PBE0-D3(BJ)": {"bonds_to_the_centre": [{"ligand": "F", "count": 2, "distances_Å": {"Nb–F": 1.851}, "bond_order": 0.81, "relaxed_force_constant_N_per_m": 434, "ligand's_intrinsic_charge_e": -0.46}, {"ligand": "F", "count": 2, "distances_Å": {"Nb–F": 1.869}, "bond_order": 0.8, "relaxed_force_constant_N_per_m": 411, "ligand's_intrinsic_charge_e": -0.47}, {"ligand": "NH2", "count": 1, "distances_Å": {"Nb–N": 1.936}, "bond_order": 1.14, "relaxed_force_constant_N_per_m": 405, "ligand's_intrinsic_charge_e": -0.21}], "angles_degrees": {"F–Nb–F": [92, 93, 122, 170], "F–Nb–N": [85, 119]}, "centre's_charge_e": {"intrinsic": 2.08, "Bader": 3.01}, "dipole_moment_D": 2.37, "highest_filled_level_eV": -8.98, "orbital_gap_eV": 5.97, "zero_point_energy_kJ_per_mol": 91.3, "entropy_at_298_K_J_per_mol_K": 363, "strongest_harmonic_infrared_bands_[cm⁻¹,km/mol]": [[438, 190], [649, 118], [696, 152], [720, 463], [741, 89]], "atoms_Å": "Nb 0.000 0.000 0.000; F -1.291 -0.808 -1.053; F 1.381 -0.547 -1.133; F 0.443 1.788 -0.188; F -1.225 0.362 1.364; N 0.914 -1.058 1.338; H 0.584 -1.153 2.286; H 1.765 -1.566 1.150"}}, {"species": "NbF4", "name": "niobium tetrafluoride", "formula": "F4Nb", "spin": "doublet", "⟨S²⟩_in_ωB97M-V": 0.751, "starts_relaxed": {"by the learned potential": 16, "by DFT, until clearly higher": 6}, "in_PBE0-D3(BJ)": {"bonds_to_the_centre": [{"ligand": "F", "count": 4, "distances_Å": {"Nb–F": 1.856}, "bond_order": 0.85, "relaxed_force_constant_N_per_m": 442, "ligand's_intrinsic_charge_e": -0.47}], "angles_degrees": {"F–Nb–F": [100, 130]}, "centre's_charge_e": {"intrinsic": 1.89, "Bader": 2.62}, "centre's_intrinsic_spin_population": 0.93, "dipole_moment_D": 0.0, "highest_filled_level_eV": -6.53, "orbital_gap_eV": 3.97, "zero_point_energy_kJ_per_mol": 21.6, "entropy_at_298_K_J_per_mol_K": 336, "strongest_harmonic_infrared_bands_[cm⁻¹,km/mol]": [[164, 59], [657, 118], [711, 485]], "atoms_Å": "Nb 0.000 0.000 0.000; F 0.040 1.350 -1.274; F -0.853 -0.076 1.647; F 1.773 0.017 0.551; F -0.960 -1.292 -0.924"}}, {"species": "NH2", "name": "aminyl radical", "formula": "H2N", "smiles": "[NH2]", "spin": "doublet", "⟨S²⟩_in_ωB97M-V": 0.753}], "run_times": ["search over shapes, conformers and spins, with the learned potential OrbMol-v2, 3 runs (3 to 8 atoms): 13 to 34 s each on 4 vCPUs (AMD EPYC).", "PBE0-D3(BJ) relaxations and vibrations, in the DFT code, 3 runs (3 to 8 atoms): 11 to 573 s each on 4 vCPUs (AMD EPYC).", "single points in four functionals, with PBE0's charges and bond orders, in the DFT code, 3 runs (3 to 8 atoms): 13 to 53 s each on 4 vCPUs (AMD EPYC).", "PBE0 single points without and with spin–orbit coupling, in the DFT code, 3 runs (3 to 8 atoms): 6 to 21 s each on 4 vCPUs (AMD EPYC).", "CCSD(T) in a triple-zeta basis, and MP2 in a quadruple-zeta one, in the DFT code (8 atoms): 29 s on 16 vCPUs (AMD EPYC).", "CCSD(T) in a triple-zeta basis, and MP2 in a quadruple-zeta one, in the DFT code (5 atoms): 115 s on 8 vCPUs (AMD EPYC).", "CCSD(T) in a triple-zeta basis, and MP2 in a quadruple-zeta one, in the DFT code (3 atoms): 6 s on 4 vCPUs (AMD EPYC).", "PBE0-D3(BJ) single points of the two unrelaxed fragments, in the DFT code (5 atoms): 13 s on 4 vCPUs (AMD EPYC)."]}